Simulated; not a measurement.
{"formula": "Mg3Ag4Al2", "space_group": "C2/m", "property": "plasma frequency and Fermi velocity", "method": {"name": "r²SCAN", "program": "The DFT code and BoltzTraP2 26.3.1", "known_error": "In our tests on 28 metals, its plasma frequencies missed the measured ones by 13% in the median and were mostly too high, most of all in the magnets Fe and FeSn, at 1.7 and 2.6 times the measured."}, "notes": ["BoltzTraP2 interpolated the bands from 956 irreducible k-points. The sums over the Fermi surface are at 300 K, without spin–orbit coupling. The plasma frequency is Drude's, unscreened. All electrons are taken to have one mean free path λ, which isn't calculated. Correlations that make electrons heavier are left out."], "structure": {"cell": {"a": 10.078, "b": 4.546, "c": 8.486, "beta": 124.12}, "sites": [["Mg", "2a", 0, 0, 0], ["Mg", "4i", 0.3388, 0, 0.3241], ["Ag", "4i", 0.0552, 0, 0.3814], ["Ag", "4i", 0.2951, 0, 0.9475], ["Al", "4i", 0.3726, 0, 0.7029]], "relaxed_in": "r²SCAN", "starting_structure": "a calculated one from the Alexandria database"}, "values": {"plasma_frequency_eV": 6.29, "rms_fermi_velocity_1e5_m_per_s": 10.2, "resistivity_times_mean_free_path_1e-16_ohm_m2": 13.4, "lowest_plasma_frequency_eV": 5.84, "highest_plasma_frequency_eV": 6.54, "resistivity_times_mean_free_path_along_best_axis_1e-16_ohm_m2": 12.0, "resistivity_times_mean_free_path_along_worst_axis_1e-16_ohm_m2": 15.2}, "ground_state": {"method": "r²SCAN", "program": "dft", "energy_above_hull_meV_per_atom": 62, "magnetic_order": "none"}, "notes_on_the_results": {"notes": ["The plasma frequency is 6.54 eV along b, 6.47 at 6° from the normal to the ab plane and 5.84 at 6° from a, with a root mean square of 6.29. On their own k-mesh, these sums have 0.26 states per eV and atom at the Fermi level.", "The resistivity times λ is 12.0 × 10⁻¹⁶ Ω m² along b, 13.3 at 12° from the normal to the ab plane and 15.2 at 12° from a, with a harmonic mean of 13.4.", "The remaining notes are on the crystal's structure and ground state.", "Another structure of this formula, one from Alexandria in space group C2/m too but with its atoms arranged differently, lies 31 meV per atom below the crystal."]}, "run_times": {"this_property": ["r²SCAN single point with band energies, 5 runs (9 atoms, 324 k-points): from 8 s (bands at 143 k-points) to 22 s (bands at 956 k-points) on 16 vCPUs (AMD EPYC), summing to 73 s.", "BoltzTraP2, band interpolation and Boltzmann transport, 3 runs (9 atoms, 6 bands): from 11 s (143 irreducible k-points) to 15 s (956 irreducible k-points) on 4 vCPUs (AMD EPYC), summing to 37 s.", "Together these used 22 vCPU-minutes."]}}